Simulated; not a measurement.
{"step": "Ta(CH3O)3(NH)* → Ta(CH3O)2(NH)* + CH3O*", "face": "ε-TaN(10-11)", "about": "Part of a network of reactions for the thermal atomic layer deposition of TaN on itself. The slab was cut from the crystal at rev-vdW-DF2's lattice (a = 5.210, c = 2.913 Å), and is 9.2 Å thick, with its lowest 58% of atoms held and N outermost. In rev-vdW-DF2 it had the lowest surface energy of 12 endings with the film's own formula, of 4 low-index faces that aren't polar, each in its smallest cell. In rev-vdW-DF2's tests of this slab with Cl, CO and an adatom, a finer k-mesh than the energies' moved an energy of adsorption by up to 0.02 eV (0.7%), a wider cell (where the site was the same) by 0.006 eV (0.3%), and more held layers by 0.03 eV (1.1%), where the percentages are of those energies' mean size. Vibrations are taken on a rigid slab, so by the reduced mass the stretch of a bond to one of its N, other than H's, can be a quarter or more too low. The film is taken to be this form of the crystal, though it may grow in another, or be amorphous.", "method": "Plane-wave PAW DFT in our DFT code. rev-vdW-DF2 made the structures and vibrations, from starts that learned potentials proposed, and r²SCAN+rVV10, optB88-vdW and RPBE are single points on those structures. optB88-vdW is close kin to rev-vdW-DF2, so their agreement shows little, and RPBE has no dispersion, so it binds large fragments too weakly. A star marks what is adsorbed. Each fragment is alone in its cell on a clean face, where a film that grows is crowded and rough. Energies are electronic, with no zero-point energy unless they say so. The slab is Ta48N48, with its lowest 56 atoms held, in a cell of 1.12 nm² by 27.5 Å, with a dipole correction. Its k-mesh is 2×2 shifted for structures and 3×3 shifted for energies, which are extrapolated from a Gaussian smearing of 0.2 eV. Each energy had a search for lower electronic states. rev-vdW-DF2's also tested for a magnet, and the other methods have spin only where it found one. Wavenumbers are with the slab held still, so by the reduced mass the stretch of a bond to one of its atoms is too low, by up to about half where that atom is much the lighter. Reactants and products are each at their lowest found, and apart, from runs that aren't among those timed here. Atoms count as bonded within 1.22 times the sum of their covalent radii plus 0.1 Å, and hollows of different stacking aren't told apart.", "search": "The learned potential PET-MAD began 18 scans and 40 guesses with the bonds half made, and refined the lowest, which it also tried at 24 other places. Another learned potential climbed from 32 copies of the lowest tops. DFT tried 3 of the lowest paths, and a lower one may exist. Moves between sites and conformers are taken to be faster than the step. One calculator jumped between all these structures, which is the likely cause of any warning on its trajectory's energy.", "known_errors": ["Against 15 barriers of small molecules on Ru, Rh, Ir and NiAl, derived from measurements (three are those of functionals that match molecular beams, one of them RPBE), the mean absolute error was 0.41 eV (46% of the mean size) in rev-vdW-DF2, 0.50 (55%) in r²SCAN+rVV10, 0.35 (39%) in optB88-vdW and 0.16 (18%) in RPBE. On average rev-vdW-DF2 put the 7 from the gas 0.56 eV (77%) too low, the 5 splittings on the surface 0.29 eV (31%) too low and the 3 recombinations 0.28 eV (22%) too high. In rev-vdW-DF2, 29 differences between them of over 0.2 eV (0.87 on average) were 58% off, and 86% had the right sign. So rev-vdW-DF2 missed our pass mark (0.2 eV and 25%, with differences under 50% off and 85% right in sign). RPBE met it. Trends between faces are barely tested. No measured case had a halogen, a precursor or a large ligand, or was on Mo or a silicide.", "In all 26 whole reactions that were checked against tabulated enthalpies (of metal halides, carbonyls and RuO₄), all four methods put the way from the gaseous precursor to the film too far uphill, by a mean 1.6 to 1.9 eV a molecule (47% to 57% of the mean size). Their spread doesn't show this error, and how it's shared among the steps is unknown.", "A random 162 steps were searched again on PET-MAD alone, about three times as hard and from another seed. In rev-vdW-DF2 its top was over 0.1 eV lower (about 14% of a typical barrier) in 24, and that much higher in 11. Only 10 of the lower ones were converged saddles that lead to the products, and those were at most 0.5 eV lower.", "As a test of the program alone, VASP made r²SCAN+rVV10 single points on the same structures for 1099 steps of smaller fragments without spin. Its barriers differed from our DFT code's by a mean 0.004 eV (0.6% of their mean size), and by at most 0.03."], "outcome": "The top is a saddle that was converged on DFT's forces, with a negative curvature along its mode. DFT relaxations from its two sides gave the structures before and after it. Those could stop at 0.05 eV/Å, so either may be a shelf and no true minimum.", "top_above_the_reactants_eV": {"rev-vdW-DF2": 0.58, "r²SCAN+rVV10": 0.62, "optB88-vdW": 0.55, "RPBE": 0.43, "range": "0.19 eV, 35% of their mean size (0.07 eV without RPBE)"}, "reaction_energy_eV": {"rev-vdW-DF2": -0.89, "r²SCAN+rVV10": -0.94, "optB88-vdW": -0.93, "RPBE": -1.01, "range": "0.12 eV, 13% of their mean size (0.05 eV without RPBE)", "signs": "agree"}, "rates": {"about": "By transition-state theory, at kT/h over the highest in free energy of the top and the two sides, with no tunnelling, diffusion or count of equivalent paths. Where two fragments meet, a constant is per site, and is to be multiplied by both coverages. The adsorbate's atoms vibrate harmonically on a rigid slab, with imaginary modes and those under 50 cm⁻¹ raised to that, which understates the entropy of what is loosely bound.", "°C": [200, 300, 400], "forward": {"rev-vdW-DF2_zero_point_change_to_the_top_eV": -0.05, "rev-vdW-DF2_prefactor_over_the_top_at_300_°C_per_s": "4.2e+13", "log10_rate_constant_per_s": {"rev-vdW-DF2": [7.9, 9.0, 9.7], "r²SCAN+rVV10": [7.5, 8.6, 9.4], "optB88-vdW": [8.2, 9.2, 9.9], "RPBE": [9.4, 10.2, 10.8], "range": [1.9, 1.6, 1.4], "range_without_RPBE": [0.7, 0.6, 0.5]}}, "backward": {"rev-vdW-DF2_zero_point_change_to_the_top_eV": -0.04, "rev-vdW-DF2_prefactor_over_the_top_at_300_°C_per_s": "1.4e+13", "log10_rate_constant_per_s": {"rev-vdW-DF2": [-2.2, 0.5, 2.4], "r²SCAN+rVV10": [-3.2, -0.3, 1.8], "optB88-vdW": [-2.2, 0.5, 2.4], "RPBE": [-1.9, 0.7, 2.6], "range": [1.3, 1.0, 0.8], "range_without_RPBE": [1.0, 0.8, 0.6]}}}, "in_rev-vdW-DF2": {"apart": {"Ta(CH3O)3(NH)*": "Ta to 2 N and 4 Ta; O to 1 Ta (×2); N to 2 Ta", "Ta(CH3O)2(NH)*": "Ta to 1 N and 4 Ta; O to 1 Ta; N to 2 Ta", "CH3O*": "O to 2 Ta"}, "along_the_path": {"before": {"eV_against_the_top_on_the_structures_mesh": -0.14, "parting_Ta1–O11_Å": 2.52, "bonded": "Ta to 2 N and 4 Ta; O to 1 Ta; O to 2 Ta; N to 2 Ta"}, "top": {"eV_against_the_top_on_the_structures_mesh": 0.0, "parting_Ta1–O11_Å": 2.85, "bonded": "Ta to 2 N and 4 Ta; O to 1 Ta (×2); N to 2 Ta"}, "after": {"eV_against_the_top_on_the_structures_mesh": -0.93, "parting_Ta1–O11_Å": 4.13, "bonded": "Ta to 2 N and 4 Ta; O to 1 Ta (×2); N to 2 Ta"}}, "at_the_top": {"bonds_to_the_slab_Å": {"Ta1–N(s)": [2.02, 2.15], "Ta1–Ta(s)": [2.88, 3.13, 3.15, 3.42], "O6–Ta(s)": [2.27], "O11–Ta(s)": [2.07], "N17–Ta(s)": [2.18, 2.4]}, "own_bonds_Å": {"Ta1–O6": 2.06, "C2–O6": 1.43, "C7–O11": 1.43, "Ta1–O16": 1.9, "C12–O16": 1.4, "Ta1–N17": 2.0}, "bader_charge_e": -0.55, "bader_charges_e": {"Ta1": 2.42, "C2": 0.49, "O6": -1.18, "C7": 0.47, "O11": -1.19, "C12": 0.55, "O16": -1.16, "N17": -1.43}, "work_function_eV": {"clean": 4.28, "with_it": 3.0}, "d_band_centre_of_the_bonded_atoms_when_clean_eV": 0.92, "largest_move_of_a_slab_atom_Å": 0.21, "wavenumbers_cm-1": "141i 47 57 69 73 86 96 130 136 155 157 165 174 178 186 213 247 269 321 358 429 460 474 609 688 748 975 1027 1114 1127 1136 1138 1141 1146 1159 1403 1410 1420 1429 1434 1436 1436 1442 1444 2881 2900 2904 2951 2954 2966 2967 2968 2995 3414", "structure_Å": "Ta1 0.00 0.00 1.13; C2 0.40 2.85 2.47; H3 0.54 2.28 3.40; H4 -0.59 3.33 2.46; H5 1.17 3.64 2.40; O6 0.53 1.98 1.35; C7 -3.34 0.97 2.04; H8 -4.39 1.25 1.86; H9 -3.29 -0.13 2.15; H10 -3.00 1.42 2.99; O11 -2.49 1.39 0.97; C12 -0.82 -0.25 4.32; H13 0.06 -0.54 4.92; H14 -1.62 -0.98 4.48; H15 -1.17 0.74 4.66; O16 -0.48 -0.20 2.96; N17 1.60 -1.17 0.92; H18 2.05 -1.72 1.66; Ta(s) -1.55 0.20 -1.29; Ta(s) 0.49 -2.47 -0.77; Ta(s) 0.46 2.80 -0.77; N(s) 0.54 0.72 -0.82; Ta(s) 2.66 0.09 -0.51; N(s) -1.14 -1.36 0.18; Ta(s) -2.76 2.84 -0.48"}}, "run_times": ["a search for a fragment's poses with the learned potential PET-MAD (114 atoms): 1,458 s on 16 vCPUs (Intel Xeon).", "a search for a step's saddles with the learned potential PET-MAD (114 atoms): 1,243 s on 16 vCPUs (AMD EPYC).", "rev-vdW-DF2 search for a saddle and its ends in our DFT code, with the learned potential PET-MAD choosing the steps (114 atoms): 4,065 s on 16 vCPUs (Intel Xeon).", "rev-vdW-DF2 relaxation of a slab in our DFT code (96 atoms): 72 s on 16 vCPUs (AMD EPYC).", "rev-vdW-DF2 single point on a slab in our DFT code, with a search for lower electronic states, 3 runs (96 to 114 atoms): 88 to 937 s each on 16 vCPUs (AMD EPYC, Intel Xeon).", "r²SCAN+rVV10 single point on a slab in our DFT code, with a search for lower electronic states, 2 runs (96 to 114 atoms): 280 to 448 s each on 16 vCPUs (AMD EPYC, Intel Xeon).", "optB88-vdW single point on a slab in our DFT code, with a search for lower electronic states, 2 runs (96 to 114 atoms): 127 to 285 s each on 16 vCPUs (Intel Xeon).", "RPBE single point on a slab in our DFT code, with a search for lower electronic states, 2 runs (96 to 114 atoms): 103 to 312 s each on 16 vCPUs (Intel Xeon).", "searches for saddles and their ends with a learned potential, and not DFT (114 atoms): 32 s on one shared H100.", "rev-vdW-DF2 force constants of an adsorbate by finite differences in our DFT code, 3 runs (114 atoms): 1,408 to 2,018 s each on 16 vCPUs (AMD EPYC, Intel Xeon)."]}